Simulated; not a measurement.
{"formula": "Rb4Mg3Br10", "space_group": "I4/mmm", "property": "refractive index and optical absorption", "method": {"name": "r²SCAN+rVV10 by independent particles, moved to HSE06's gap, without excitons, local fields, phonons or spin–orbit coupling", "program": "dft", "known_error": "In our tests on 54 crystals with direct gaps over 1.2 eV, it missed the refractive index measured below the gap by 3% on average, while Abbe numbers were about a quarter too high, and absorption near the edge was often only half the measured."}, "notes": ["The onsets rest on HSE06's gap, which is too narrow in such halides, and leave out excitons, which lower a real edge and so take back part of that error. In our tests on five, that gap lay from 1.5 eV under the measured edge of absorption to 0.3 above it.", "The remaining notes are on the crystal's structure and ground state.", "The gap of a halide in r²SCAN+rVV10 is typically 25 to 35% too narrow, by our tests."], "caution": "Some of these results are doubtful; see the notes after them.", "values": {"refractive_index_at_long_wavelengths": 1.76, "electronic_permittivity": 3.08, "refractive_index_at_589_nm": 1.79, "birefringence_at_long_wavelengths": 0.001, "birefringence_at_589_nm": 0.002, "abbe_number": 35, "onset_of_direct_absorption_at_1_per_μm_eV": 4.72, "onset_above_band_gap_eV": 0.45, "onset_of_direct_absorption_at_10_per_μm_eV": 6.23, "direct_absorption_at_589_nm_per_μm": 0, "efficiency_of_an_ideal_solar_cell_0.5_μm_thick_by_direct_absorption_percent": 0.0}, "structure": {"cell": {"a": 5.285, "c": 37.904}, "sites": [["Rb", "4e", 0, 0, 0.2998], ["Rb", "4e", 0, 0, 0.4318], ["Mg", "2a", 0, 0, 0], ["Mg", "4e", 0, 0, 0.1416], ["Br", "4c", 0, 0.5, 0], ["Br", "4e", 0, 0, 0.0699], ["Br", "4e", 0, 0, 0.2106], ["Br", "8g", 0, 0.5, 0.138]], "relaxed_in": "r²SCAN+rVV10", "starting_structure": "a calculated one from the Alexandria database"}, "ground_state": {"method": "r²SCAN+rVV10", "program": "dft", "energy_above_hull_meV_per_atom": 14, "magnetic_order": "none"}, "notes_on_the_results": {"notes": ["Every transition is moved up by 0.40 eV, which makes the least direct gap 4.70 eV, as in HSE06. The band gap in HSE06 is 4.28 eV, and without phonons nothing is absorbed between the two.", "The transition across r²SCAN+rVV10's least direct gap, at Γ, is allowed: its Kane energy 2|p|²/m is 3.60 eV, as a mean over polarisations (5.4 across c and 0.00 along c). That is summed over the 2 transitions within about 0.03 eV of the lowest. Another strong transition lies only 0.03 eV higher, and isn't counted.", "The polarisations' onsets lie close together: their spread, from where one reaches 1 per μm to where all do, is 0.03 eV.", "Up to 12 eV, the mean ε₂, smoothed by 0.1 eV, has peaks of 6.3 at 8.6 eV and 3.4 at 11.6 eV.", "Spin–orbit coupling, which is left out, narrows the band gap by 0.08 eV, and may move the onsets by as much."]}, "run_times": {"this_property": ["HSE06 single point with band energies (17 atoms, 25 k-points, bands at 4 k-points): 35 s on 16 vCPUs (Intel Xeon).", "r²SCAN+rVV10 single point with independent-particle optics (17 atoms, 49 k-points, 160 bands, k·p interpolation between the k-points): 88 s on 4 vCPUs (Intel Xeon).", "r²SCAN+rVV10 single point with independent-particle optics (17 atoms, 49 k-points, 1 k-point for the optics, 44 empty bands): 48 s on 4 vCPUs (Intel Xeon).", "Together these used 18 vCPU-minutes."]}}